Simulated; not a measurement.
{"formula": "Au6Zn5Sn", "space_group": "P2/m", "property": "Mössbauer parameters", "of": {"nucleus": "197Au"}, "method": {"name": "r²SCAN", "program": "dft", "known_error": "Those of linear gold(I) were 11 to 38% too small, and those of square-planar gold(III) up to 1.9 mm/s off, most of all where the measured one is near zero."}, "notes": ["Spin–orbit coupling is left out, which can move the gradients at and beside Au and Sn. In our tests it moved some heavy elements' by next to nothing, and Bi's in Bi₂Se₃ by over half.", "The line was fitted to shifts from −1.47 to +2.45 mm/s, so one outside that range may be further off."], "values": {"sites": {"Au1": {"isomer_shift_mm_per_s": null, "quadrupole_splitting_mm_per_s": -1.28, "Vzz_1e21_V_per_m2": -11.7, "asymmetry": 0.45, "Vzz_axis": "towards a neighbouring Au"}, "Au2": {"isomer_shift_mm_per_s": null, "quadrupole_splitting_mm_per_s": -1.11, "Vzz_1e21_V_per_m2": -9.99, "asymmetry": 0.55, "Vzz_axis": "towards a neighbouring Au"}}}, "structure": {"cell": {"a": 4.497, "b": 6.644, "c": 6.814, "beta": 100.89}, "sites": [["Au", "2i", 0, 0.2301, 0], ["Au", "4o", 0.2965, 0.2376, 0.6482], ["Zn", "1d", 0.5, 0, 0], ["Zn", "2m", 0.1986, 0, 0.3243], ["Zn", "2n", 0.1874, 0.5, 0.3411], ["Sn", "1e", 0.5, 0.5, 0]], "relaxed_in": "r²SCAN", "starting_structure": "a calculated one from the Alexandria database"}, "ground_state": {"method": "r²SCAN", "program": "dft", "energy_above_hull_meV_per_atom": 81, "magnetic_order": "none"}, "notes_on_the_results": {"notes": ["The parameters are for atoms at rest. Velocities are for the γ ray of 77.3 keV. The splitting has the sign of eQVzz, for the ground level's tabulated quadrupole moment Q of +547 mb (Stone, IAEA, INDC(NDS)-0833, 2021). A site's number counts its element's sites in the structure's order.", "At Au1 the isomer shift comes out as +2.47 mm/s.", "At Au2 the isomer shift comes out as +1.97 mm/s.", "By Löwdin's projections in the DFT code, Au1's d orbitals hold 9.75 electrons, and dxy + dx²−y² − (dxz + dyz)/2 − dz² is −0.01, with z along the axis of Vzz; Au2's d orbitals hold 9.77 electrons, and dxy + dx²−y² − (dxz + dyz)/2 − dz² is 0.00, with z along the axis of Vzz. These counts move charge from anions to cations, so they compare only between sites with like neighbours, and to about 0.03 electron. A positive imbalance makes Vzz more positive, but uneven p orbitals, which aren't counted, often outweigh it.", "The isomer shift is against a source in Pt, from the density at the nucleus by a straight line that is fitted to the measured shifts of 12 sites. It misses those by nearly a fifth of their range, so the shift isn't given as a value."]}, "run_times": {"this_property": ["r²SCAN single point with electric field gradients (12 atoms, 980 k-points): 60 s on 16 vCPUs (Intel Xeon).", "r²SCAN single point with electric field gradients on a coarser k-mesh as a check (12 atoms, 440 k-points): 2.2 min on 4 vCPUs (Intel Xeon).", "r²SCAN single point (12 atoms, 440 k-points): 24 s on 16 vCPUs (AMD EPYC).", "Together these used 31 vCPU-minutes."]}}